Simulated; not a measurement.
{"formula": "SrPuGeO5", "space_group": "C2/c", "property": "refractive index and optical absorption", "method": {"name": "r²SCAN by independent particles, moved to HSE06's gap, without excitons, local fields, phonons or spin–orbit coupling", "program": "dft", "known_error": "We have no test on magnets, and in our tests on 54 other crystals with direct gaps over 1.2 eV, it missed the refractive index measured below the gap by 3% on average."}, "notes": ["Spin–orbit coupling, which is left out, splits a partly filled f shell, and may change the gap and this spectrum markedly.", "The onsets share the error of HSE06's gap. We have no test on such magnets, and in our tests on four magnetic dioxides of actinides HSE06 missed the measured gap by 0.3 eV on average.", "Coordinates of k are in the reciprocal axes of the conventional cell.", "The remaining notes are on the crystal's structure and ground state.", "A partly filled 5f shell has several states in r²SCAN, and a calculation can end in one that is up to 0.1 eV per atom above the lowest, with another gap and another ranking of the magnetic orders.", "r²SCAN puts the filled 5f levels of plutonium too high and the empty ones too low, so the real gap may be much wider than r²SCAN's, as it was by 1.5 to 2 eV in our tests of three dioxides.", "r²SCAN can choose the wrong magnetic order, or give one to a crystal that really has none."], "caution": "Some of these results are doubtful; see the notes after them.", "structure": {"cell": {"a": 7.058, "b": 9.645, "c": 7.722, "beta": 110.85}, "sites": [["Sr", "4e", 0, 0.3391, 0.25], ["Pu", "4a", 0, 0, 0], ["Ge", "4e", 0, 0.6802, 0.25], ["O", "4e", 0, 0.0869, 0.25], ["O", "8f", 0.1152, 0.2132, 0.6297], ["O", "8f", 0.1686, 0.4334, 0.9118]], "relaxed_in": "r²SCAN", "starting_structure": "a calculated one from the Alexandria database"}, "values": {"refractive_index_at_long_wavelengths": 1.86, "electronic_permittivity": 3.47, "refractive_index_at_589_nm": 1.91, "refractive_index_at_589_nm_by_polarisation": {"nearly perpendicular to the bc plane": 1.81, "along b": 1.83, "at 8° from c": 2.07}, "birefringence_at_long_wavelengths": 0.206, "birefringence_at_589_nm": 0.261, "abbe_number": 23, "onset_of_direct_absorption_at_1_per_μm_eV": 3.62, "onset_above_band_gap_eV": 0.54, "onset_of_direct_absorption_at_10_per_μm_eV": 3.66, "direct_absorption_at_589_nm_per_μm": 0, "efficiency_of_an_ideal_solar_cell_0.5_μm_thick_by_direct_absorption_percent": 1.0}, "ground_state": {"method": "r²SCAN", "program": "dft", "energy_above_hull_meV_per_atom": 74, "magnetic_order": "ferromagnetic", "kind_of_order_is_decided_in_this_method": false}, "notes_on_the_results": {"notes": ["Every transition is moved up by 2.33 eV, which makes the least direct gap 3.16 eV, as in HSE06. The band gap in HSE06 is 3.08 eV, and without phonons nothing is absorbed between the two.", "The transition across r²SCAN's least direct gap, at the zone-boundary point k = (0, 1, 0), is forbidden or nearly so: its Kane energy 2|p|²/m is under 0.01 eV. No transition at that point up to 3.0 eV higher has a mean Kane energy of 1 eV.", "Direct absorption that is under 1 per μm, but can still matter in a thick piece, begins at the least direct gap of 3.16 eV.", "The polarisations' onsets lie close together: their spread, from where one reaches 1 per μm to where all do, is 0.05 eV.", "Up to 10 eV, the mean ε₂, smoothed by 0.1 eV, has peaks of 1.6 at 3.7 eV and 2.1 at 4.4 eV.", "Sunlight (AM1.5G) offers 1.4 mA/cm² above the band gap of 3.08 eV, of which a film 500 nm thick on a mirror, with no reflection at its front, absorbs 0.4 by direct transitions. With only the radiative loss of a perfect absorber with that gap, a film's efficiency would be 1.0%. That is as uncertain as the absorption near the edge.", "The shift exceeds the gap that it corrects, so the strength of the absorption near the edge is uncertain. Where that absorption is strong, the index is uncertain too, even at long wavelengths. In a magnet one shift for all transitions is crude, and those within an ion's own shell, which colour many such crystals, are missing. With Pu, spin–orbit coupling could lower the edge by anything from almost nothing to about 1.2 eV, and no value from this spectrum is corrected for that. If p, d or f levels of Pu form a band edge, spin–orbit coupling mixes them, which can brighten a weak or forbidden transition, though not one that parity forbids. r²SCAN misplaces the f levels of Pu, so the transitions from or to them are unreliable.", "The remaining notes are on the crystal's structure and ground state.", "The ground state's moments on plutonium are the spins alone, without the orbital moments that spin–orbit coupling brings. The real moments on plutonium, and their order, may be quite different, or they may vanish.", "The magnetic order is undecided, since the lowest states are too close to rank with confidence."]}, "run_times": {"this_property": ["HSE06 single point with band energies, 2 runs (16 atoms, 30 k-points, bands at 5 k-points, spin-polarised): 3.0 to 3.4 min each on 16 vCPUs (AMD EPYC).", "PBEsol+U single point, 2 runs (16 atoms, 12 k-points, spin-polarised): 7 to 10 s each on 4 vCPUs (AMD EPYC).", "PBEsol+U search for the lowest filling of the orbitals (16 atoms, 12 k-points, spin-polarised, light settings): 80 s on 4 vCPUs (AMD EPYC).", "r²SCAN single point with independent-particle optics, 2 runs (16 atoms, 192 k-points, spin-polarised): 52 s (1 k-point for the optics, 56 empty bands) and 5.2 min (86 empty bands, k·p interpolation between the k-points) on 16 vCPUs (AMD EPYC).", "Together these used 3.4 vCPU-hours."]}}